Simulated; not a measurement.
{"formula": "Nb2Fe3Pt", "space_group": "P6_3/mmc", "property": "plasma frequency and Fermi velocity", "method": {"name": "r²SCAN", "program": "The DFT code and BoltzTraP2 26.3.1", "known_error": "In our tests on 28 metals, its plasma frequencies missed the measured ones by 13% in the median and were mostly too high, most of all in the magnets Fe and FeSn, at 1.7 and 2.6 times the measured."}, "notes": ["BoltzTraP2 interpolated the bands from 630 irreducible k-points. The sums over the Fermi surface are at 300 K, without spin–orbit coupling. The plasma frequency is Drude's, unscreened. All electrons are taken to have one mean free path λ, which isn't calculated. Correlations that make electrons heavier are left out.", "These are the figures of the magnetic order that is given, and can change much with that order.", "The remaining notes are on the crystal's structure and ground state.", "r²SCAN puts the magnetic metals Cr, Fe and Co too low in energy beside many of their compounds, so one that has been made can seem unstable, most of all where that element is among its competing phases.", "r²SCAN can give a metal moments that are too large, or that the real one lacks, and can choose the wrong order."], "values": {"plasma_frequency_eV": 2.46, "rms_fermi_velocity_1e5_m_per_s": 1.74, "resistivity_times_mean_free_path_1e-16_ohm_m2": 15.6, "lowest_plasma_frequency_eV": 1.78, "highest_plasma_frequency_eV": 2.74, "resistivity_times_mean_free_path_along_best_axis_1e-16_ohm_m2": 12.9, "resistivity_times_mean_free_path_along_worst_axis_1e-16_ohm_m2": 26.7}, "structure": {"cell": {"a": 4.934, "c": 8.23}, "sites": [["Nb", "4f", "1/3", "2/3", 0.0569], ["Fe", "6h", 0.8258, 0.6516, 0.25], ["Pt", "2a", 0, 0, 0]], "relaxed_in": "r²SCAN", "starting_structure": "a calculated one from the Alexandria database"}, "ground_state": {"method": "r²SCAN", "program": "dft", "energy_above_hull_meV_per_atom": 74, "magnetic_order": "antiferromagnetic"}, "notes_on_the_results": {"notes": ["The plasma frequency is 2.74 eV in the ab plane and 1.78 along c, with a root mean square of 2.46. On their own k-mesh, these sums have 1.11 states per eV and atom at the Fermi level.", "The resistivity times λ is 12.9 × 10⁻¹⁶ Ω m² in the ab plane and 26.7 along c, with a harmonic mean of 15.6."]}, "run_times": {"this_property": ["r²SCAN single point with band energies, 8 runs (12 atoms, 600 k-points, spin-polarised): from 22 s (bands at 56 k-points) to 65 s (bands at 320 k-points) on 16 vCPUs (AMD EPYC), summing to 6.4 min.", "BoltzTraP2, band interpolation and Boltzmann transport, 4 runs (12 atoms, 22 bands): from 5 s (56 irreducible k-points) to 16 s (630 irreducible k-points) on 4 vCPUs (AMD EPYC), summing to 38 s.", "Together these used 1.7 vCPU-hours."]}}